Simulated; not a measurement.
{"material": "amorphous Si₇₁P₁₅Zr₁₄ oxide", "nominal_atomic_percent": {"O": 67.48, "P": 4.88, "Si": 23.09, "Zr": 4.55}, "how_its_cells_were_made": "The learned potential PET-MAD-S 1.6 cooled 6 melts of about 100 atoms (starting temperature 4400 to 4500 K) at 96 to 99 K/ps, with its pressure corrected to DFT's, to 45% of their starting temperature, and then to 300 K in a few ps. VASP, in r²SCAN+rVV10 without spin, then relaxed each glass's atoms and volume at 0 K. Springs kept the hot anions from pairing. So fast a quench leaves more disorder than a real glass has, and the composition may really crystallise or unmix.", "cells": 6, "density": {"method": "The volume that VASP's r²SCAN+rVV10 gave after the learned potential's quench.", "known_error": "It was 4% from the measured density (root mean square) in 45 oxide glasses and dense films.", "g_per_cm3": 2.67}, "thermal_conductivity": {"method": "Calculated by the harmonic theory of Allen and Feldman, in r²SCAN+rVV10 without spin, by our plane-wave PAW DFT code. That relaxed each cell's atoms again at its volume, to 0.003 eV/Å, and found its force constants by perturbation theory, at 500 eV and Γ. They were interpolated to 4×4×4 wavevectors, with the long-ranged forces of the Born charges. A mode's diffusivity sums its couplings to the others by the heat flux, and we gave that sum's delta function a Gaussian's standard deviation of 1.4 to 1.5 meV, which is four spacings of the lower half of the modes. The modes have Bose–Einstein statistics, and the structure is frozen at every temperature. Anharmonicity, the long free paths of sound waves, any electrons' heat and a film's interfaces are left out.", "known_error": "It usually reads low, and it failed its check on films. For about 55 bulk oxide glasses at room temperature, it gave a median 0.8 of the measured value, and 0.65 to 1.1 for eight in ten. About a quarter of those were measured as diffusivities, which we multiplied by our own heat capacities. For 19 oxide and nitride films the median was 0.8 too, but that range was 0.5 to 1.6, and it predicted the changes between one laboratory's films no better than assuming none. In–Zn and In–Ga–Zn oxides read 0.45 to 0.75, and no oxide of Hf or Zr could be checked. Other temperatures are nearly unchecked, and the cold values can be much lower still, as Si₃N₄'s was at 100 K.", "numerical_tests": "In tests on three to fourteen oxide cells each, other k-points, a higher cutoff or HSE06 moved the value at 300 K by under 2%. Twice the atoms moved Al₂O₃'s by 2%, and SiO₂'s by −1 ± 8%. VASP's force constants, with our own sum, agreed within 3% in two cells.", "at_300_k_w_per_m_k": 0.8, "its_standard_error_over_the_cells": 0.01, "by_cell_at_300_k_w_per_m_k": {"1": 0.836, "2": 0.817, "3": 0.795, "4": 0.81, "5": 0.747, "6": 0.798}, "thermal_diffusivity_at_300_k_mm2_per_s": 0.452, "by_temperature_w_per_m_k": {"100 K": 0.424, "150 K": 0.572, "200 K": 0.672, "250 K": 0.745, "300 K": 0.8, "400 K": 0.879, "500 K": 0.93, "600 K": 0.964}}, "minimum_thermal_conductivity": {"method": "Cahill and Pohl's formula, for comparison, with the speeds of sound from Voigt's averages of VASP's r²SCAN+rVV10 elastic constants. For those a learned potential proposed how the ions follow a strain.", "known_error": "For about 75 oxides and nitrides, the value at 300 K was a median 1.0 times the measured one, and 0.7 to 1.6 for eight in ten. Such cells' Young's moduli average about a fifth under the measured ones, so the speeds are probably a tenth low.", "longitudinal_and_transverse_speeds_km_per_s": [5.39, 3.25], "at_300_k_w_per_m_k": 0.99, "at_high_temperature_w_per_m_k": 1.1}, "thermodynamics": {"method": "Our harmonic sums over the same r²SCAN+rVV10 modes of our DFT code, at constant volume.", "known_error": "They weren't checked against measurements. They leave out anharmonicity, expansion, the glass transition and the configurational entropy.", "heat_capacity_j_per_g_k": {"100 K": 0.247, "150 K": 0.382, "200 K": 0.494, "250 K": 0.586, "300 K": 0.664, "400 K": 0.782, "500 K": 0.862, "600 K": 0.917}, "vibrational_entropy_at_300_k_j_per_k_and_mole_of_atoms": 15.0, "zero_point_energy_mev_per_atom": 100.0}, "vibrations": {"method": "Our sums over the same harmonic r²SCAN+rVV10 modes and Allen–Feldman diffusivities of our DFT code, with the cells pooled. A participation ratio is 1 where all atoms share a mode's energy equally.", "known_error": "They weren't checked against measurements. In four cells of various glasses, VASP's wavenumbers agreed within about 5 cm⁻¹ (root mean square). So small a cell describes the lowest band poorly, and overstates a localised mode's participation ratio.", "columns": ["per cent of the modes", "their mean diffusivity in mm²/s", "per cent of the conductivity at 300 K", "their mean participation ratio at Γ", "per cent of the infrared intensity at Γ, by the Born charges of every cell"], "by_wavenumber_per_cm": {"0 to 100": [6.8, 0.864, 20.9, 0.43, 0.1], "100 to 200": [12.5, 0.686, 29.6, 0.47, 0.8], "200 to 300": [12.5, 0.476, 19.2, 0.44, 2.4], "300 to 400": [12.7, 0.343, 12.5, 0.44, 5.0], "400 to 500": [11.3, 0.274, 7.8, 0.43, 9.2], "500 to 600": [7.3, 0.213, 3.3, 0.34, 4.9], "600 to 700": [4.9, 0.222, 1.9, 0.3, 3.5], "700 to 800": [5.6, 0.227, 1.7, 0.29, 3.6], "800 to 900": [4.8, 0.122, 0.7, 0.18, 4.7], "900 to 1000": [4.3, 0.109, 0.4, 0.13, 18.3], "1000 to 1100": [8.0, 0.209, 1.0, 0.22, 31.6], "1100 to 1200": [6.7, 0.276, 0.8, 0.21, 11.8], "1200 to 1300": [2.4, 0.228, 0.2, 0.09, 3.6], "1300 to 1400": [0.4, 0.027, 0.0, 0.02, 0.6]}}, "dielectric_response": {"method": "Perturbation theory in r²SCAN+rVV10 by our DFT code, on a shifted 2×2×2 mesh, with the ions' part from the harmonic modes at Γ. One soft mode can dominate that part in a cell, so these are medians over every cell.", "known_error": "These weren't themselves checked against measurements. In 356 oxide cells both constants were a median 2% above those of a method in VASP, whose static constant erred by about 25% against measured oxides. That one was 1.6 to 1.8 times too high for five of nine films with much La or Zr, and only 0.4 to 0.6 of the four highest measured constants, those of Nb₂O₅, SrTa₂O₆, LaLuO₃ and a bismuth borate.", "electronic_dielectric_constant": 2.43, "static_dielectric_constant": 5.28, "mean_born_charges_e": {"O": -1.72, "P": 3.61, "Si": 3.36, "Zr": 4.48}}, "run_times": ["r²SCAN+rVV10 relaxation, perturbation theory with a field and Allen–Feldman sums in our DFT code, 6 runs (98 to 102 atoms): 395 to 532 s each on 16 vCPUs (AMD EPYC)."]}